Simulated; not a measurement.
{"formula": "Y8SiTe3Se3", "space_group": "R-3m", "property": "vacancy", "of": {"defect": "Si vacancy", "charge": 0}, "method": {"name": "r²SCAN+rVV10 supercell, relaxed in a fixed cell", "program": "dft", "known_error": "In 25 pure metals the vacancy's energy was 0.3 eV from the measured one on average and up to 1.1 eV off; no alloy or metallic compound was checked, and of magnetic compounds only two oxides, whose O vacancies were 0.3 and 0.9 eV too high."}, "notes": ["It is in a supercell of 60 atoms that repeats every 11.8 Å.", "Its cell was run without spin, so no moment was looked for.", "In the compound the chemical potential of Si is at most its element's, and wherever it is lower, the vacancy costs less by as much.", "The values leave out spin–orbit coupling."], "values": {"formation_energy_with_its_atom_put_in_its_element_eV": 3.74, "the_same_with_no_atom_moved_eV": 3.94, "element_as": "Si (space group Fd-3m)", "change_of_net_moment_muB": null}, "structure": {"cell": {"a": 8.28, "c": 20.872}, "sites": [["Y", "6c", 0, 0, 0.2609], ["Y", "18h", 0.1638, 0.8362, 0.0738], ["Si", "3a", 0, 0, 0], ["Te", "9d", 0.5, 0, 0.5], ["Se", "9e", 0.5, 0, 0]], "relaxed_in": "r²SCAN+rVV10", "starting_structure": "a calculated one from the Alexandria database"}, "ground_state": {"method": "r²SCAN+rVV10", "program": "dft", "energy_above_hull_meV_per_atom": 63, "magnetic_order": "none"}, "notes_on_the_results": {"notes": ["Relaxing moves the nearest atoms: 6 Y by between 0.87 Å inwards and 0.27 Å outwards.", "A learned potential (PET-OMat) gave DFT its first guess. It also pushed the atoms around this vacancy to look for other minima, and the lowest that it reached in that way led DFT to the form that counts. Such a search can miss a still lower one. Also relaxed: the same site from its first guess, 0.11 eV higher (its largest move is Y's 0.07 Å)."]}, "run_times": {"this_property": ["The learned potential PET-OMat, relaxations of a supercell with a vacancy (59 atoms, 1 defect position): 29 s on 16 vCPUs (AMD EPYC).", "r²SCAN+rVV10 relaxation in a fixed cell, 3 runs (3×3×3 k-mesh): from 61 s to 4.6 min (both of those: 59 atoms, 5 steps) on 16 vCPUs (Intel Xeon), summing to 7.4 min.", "r²SCAN+rVV10 single point, 4 runs: from 19 s (59 atoms, 3×3×3 k-mesh) to 3.1 min (59 atoms, 108 k-points) on 16 vCPUs, summing to 4.4 min.", "r²SCAN+rVV10 single point (15 atoms, 108 k-points): 26 s on 4 vCPUs (Intel Xeon).", "Together these used 3.3 vCPU-hours.", "Its runs, timed or not, include those on the perfect crystal, but not any shared ones behind its element's energy."]}}